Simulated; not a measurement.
{"formula": "Cr(PO4)F", "space_group": "P-1", "property": "band gap", "method": {"name": "HSE06, without phonons or spin–orbit coupling", "program": "dft", "known_error": "In our tests on 44 magnetic insulators of 3d metals, HSE06 missed the measured gap, mostly an edge of absorption, by 0.7 eV on average, and was usually too wide."}, "notes": ["HSE06 can hold up moments and open a false gap in a compound that is really a metal, as many with one d electron or a mixed valence are.", "Coordinates of k are in the reciprocal axes of the conventional cell.", "The remaining notes are on the crystal's structure and ground state.", "r²SCAN+U can choose the wrong magnetic order, or give one to a crystal that really has none."], "values": {"band_gap_eV": 1.52, "gap_type": "direct", "valence_top_at": "Γ", "conduction_bottom_at": "Γ", "least_direct_gap_eV": 1.52, "sizes_of_the_largest_moments_within_atomic_spheres_μB": {"Cr": 1.73}}, "structure": {"cell": {"a": 5.057, "b": 5.091, "c": 7.16, "alpha": 107.14, "beta": 109.05, "gamma": 96.7}, "sites": [["Cr", "1a", 0, 0, 0], ["Cr", "1b", 0, 0, 0.5], ["P", "2i", 0.3268, 0.6465, 0.2621], ["O", "2i", 0.1266, 0.6833, 0.3853], ["O", "2i", 0.2592, 0.7961, 0.0993], ["O", "2i", 0.2949, 0.334, 0.1456], ["O", "2i", 0.3627, 0.2293, 0.5789], ["F", "2i", 0.1136, 0.9404, 0.7633]], "relaxed_in": "r²SCAN+U (U = 1 eV on Cr)", "starting_structure": "a calculated one from the Materials Project"}, "ground_state": {"method": "r²SCAN+U", "program": "dft", "energy_above_hull_meV_per_atom": 45, "band_gap_eV": 0.21, "magnetic_order": "ferromagnetic"}, "notes_on_the_results": {"notes": ["Both edges belong to the majority spin.", "The valence bands are as high at a point near k = (0.08, 0, −0.11), to within 0.01 eV.", "The remaining notes are on the crystal's structure and ground state.", "The gap depends on the magnetic order: on the k-points of the final runs in r²SCAN+U, an order with opposed spins at +4.5 meV per Cr has a gap about 0.5 eV wider than the given order's."]}, "run_times": {"this_property": ["HSE06 single point with band energies, 2 runs (14 atoms, 48 k-points, spin-polarised): 45 s (bands at 9 k-points) and 49 s (bands at 7 k-points) on 16 vCPUs (AMD EPYC)."]}}